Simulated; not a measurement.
{"material": "amorphous SiO₂/largely crystalline HfO₂ with an oxide layer of 75% Dy and 25% Na", "family": "dipole layers between amorphous silica and largely crystalline hafnia", "design": {"dopant": "Na", "codopant": "Dy", "share": 75}, "added_cations_1e14_per_cm2": {"Dy": 5.44, "Na": 1.81}, "method": "Learned potentials made this structure. NEP89 quenched the two films, and PET-MAD relaxed them, and then, with every mass set to 25 u, melted the middle of the stack at 5000 K, held it at 3200 K for 4.5 ps, cooled it to 1400 K in 9 ps and then to 100 K, and relaxed it. r²SCAN in our DFT code at 500 eV (PAW, Γ point, dipole correction) then relaxed it for up to 12 steps, towards 0.12 eV/Å. Atoms tagged 0 stayed where the potentials put them, and those tagged 2 moved as one body. The undoped stacks' and crystalline oxides' values were calculated beforehand in our DFT code, with the same PAW files. A threshold shift is the vacuum step of a blank, which is the same stack with a layer of HfO₂, less this stack's. The learned potential is poor for open 4f shells, so it melted Y in place of Dy, and only the DFT relaxation tells the two apart. There Dy is trivalent, with its 4f electrons held in the core, so their levels are left out of the gap.", "check_against_measurements": "This method missed its check: for six elements, differences between mean shifts were 0.32 V off, where 0.25 was allowed and predicting no change gives 0.44. That supports a large change's direction, and not its size. The other quantities are unchecked. Measured with Dy alone, in other stacks: about −0.25 V from a 1 nm cap, of which an unknown share reached the interface (Van Elshocht et al., Journal of Vacuum Science and Technology B 27, 209, 2009). No measured shift was compared for Na.", "limits": "There is no silicon channel, gate metal or fixed charge, and the layer was put at the interface by hand. The potentials have no explicit long-range electrostatics. PET-MAD's energies favour large dipoles more than r²SCAN's do, so it probably exaggerates differences between layers. The slab's free faces can set its gap. The melt's height is fixed by an assumed volume for each oxide, which the added thickness mostly repeats.", "note": "This is one small glass. Its step scatters from glass to glass by 0.6 to 1.2 V, depending on the layer, so only the mean of many is a prediction. A state's shares are as our DFT code divides it among the atoms, and another division would give other shares.", "caution": "Some of these results are doubtful; see the notes after them.", "zero_of_the_shifts": "The blank only adds HfO₂ to HfO₂, which should shift nothing, yet its vacuum step lies 0.26 ± 0.05 V from that of the stack with no layer, for an unknown cause. So the zero of these shifts is unsure by about that much, and those from the blank were mostly more negative than the measured ones.", "threshold_shift_of_all_cells_V": {"mean": -0.84, "standard_error": 0.089, "cells": 127, "mean_from_the_stack_with_no_layer": -0.579}, "r2SCAN": {"vacuum_step_hafnia_less_silica_eV": 1.148, "slab_gap_eV": 3.197, "highest_filled_state_shares": {"O": 0.96, "Si": 0.0, "Hf": 0.04, "Dy": 0.0, "Na": 0.0}, "lowest_empty_state_shares": {"O": 0.7, "Si": 0.27, "Hf": 0.01, "Dy": 0.01, "Na": 0.01}, "threshold_shift_V": -2.85, "largest_force_left_eV_per_angstrom": 0.081, "dopants": {"Dy": {"effective_coordination_number": 5.4, "oxygen_bond_angstrom": 2.27, "share_of_its_oxygens_on_Si": 0.42, "share_of_its_oxygens_on_Hf": 0.73}, "Na": {"effective_coordination_number": 4.22, "oxygen_bond_angstrom": 2.29, "share_of_its_oxygens_on_Si": 0.8, "share_of_its_oxygens_on_Hf": 0.4}}, "Si_O_Si_bridges": 42, "oxygens_on_one_Si": 13, "O_O_bonds": 0}, "structure_from_the_learned_potentials": {"cell_angstrom": [10.5, 10.5, 29.0], "elements": "O O O O O Si Si Si Si O Si Si O O O O O O O O Si Si O O Si Si O O O O Si O O Si Si O O Si O O Si Si Si Si O Si O O O O O O Si Si O O O Si O O O O O Si O O O O O Si O O Hf O Hf Hf Hf Hf O O O O O O O O O O O Hf O O O O O O O O O O O O O O Hf Hf Hf O O O O O Hf Hf Hf O O O O O Hf Hf Hf Hf Hf Hf O Hf O Hf Hf O O O O O Hf Hf O O Hf O O O Dy Dy O Dy O O O O Dy O Na Dy O O Dy Na O O", "tags": "011010011110010011100101011000111100001111111011100001110000000000111001221111211121211221222121121212211212212121211212122122221122111121222112111111111111111111", "positions_angstrom": [[1.5, 6.109, 8.746], [10.357, 1.825, 11.591], [0.09, 9.367, 12.519], [9.453, 1.032, 5.419], [10.432, 6.719, 12.145], [4.208, 8.184, 6.424], [9.647, 2.476, 6.214], [9.076, 5.835, 11.492], [0.693, 8.053, 11.763], [3.886, 9.491, 10.756], [7.35, 3.894, 9.686], [3.072, 6.487, 8.613], [7.533, 4.379, 8.116], [9.63, 4.344, 12.202], [8.498, 3.562, 5.801], [2.8, 2.696, 7.738], [2.184, 1.455, 10.024], [1.731, 3.467, 11.775], [5.642, 10.076, 13.736], [9.347, 2.106, 7.777], [7.524, 4.675, 6.529], [0.253, 3.222, 12.39], [7.769, 8.031, 7.858], [1.222, 6.64, 15.306], [6.704, 9.218, 7.888], [0.141, 6.888, 9.106], [8.089, 6.383, 12.661], [3.265, 4.152, 5.654], [8.193, 6.123, 6.145], [9.105, 8.671, 5.618], [2.513, 2.028, 11.555], [4.059, 2.395, 11.631], [9.23, 0.301, 9.907], [5.628, 2.33, 11.298], [9.963, 10.041, 5.931], [0.976, 9.902, 5.411], [5.645, 8.907, 6.703], [2.952, 1.328, 8.603], [5.974, 0.764, 10.921], [2.18, 0.95, 12.707], [5.2, 8.508, 13.974], [3.711, 7.955, 11.346], [8.845, 1.389, 11.086], [1.349, 1.417, 16.352], [8.232, 2.567, 10.175], [2.338, 2.895, 6.182], [8.364, 0.85, 12.528], [3.668, 6.86, 10.123], [7.651, 4.984, 10.812], [3.351, 7.867, 7.777], [0.69, 3.065, 6.05], [9.98, 10.101, 7.553], [4.397, 5.188, 6.292], [5.081, 10.28, 10.005], [5.971, 9.135, 9.322], [7.174, 5.022, 15.391], [5.934, 4.643, 6.089], [2.359, 10.478, 6.026], [3.961, 5.355, 7.861], [3.424, 9.337, 5.604], [2.252, 0.192, 7.658], [2.692, 1.472, 5.432], [4.458, 0.77, 8.867], [8.807, 7.499, 6.751], [10.143, 7.243, 7.614], [4.354, 6.725, 5.677], [0.307, 2.703, 13.908], [9.597, 5.999, 9.908], [5.852, 3.308, 10.004], [9.003, 0.622, 8.334], [7.481, 0.161, 7.905], [0.527, 8.158, 10.09], [3.789, 4.996, 23.16], [4.939, 3.245, 23.585], [5.467, 8.622, 19.237], [2.206, 4.883, 19.399], [10.33, 0.519, 13.624], [8.427, 3.673, 16.732], [10.189, 3.254, 23.589], [1.12, 10.384, 19.943], [1.146, 0.28, 15.195], [1.302, 3.071, 19.752], [2.497, 3.252, 23.536], [7.873, 5.484, 17.96], [5.259, 4.996, 21.771], [4.752, 1.66, 18.049], [9.819, 4.959, 16.118], [5.258, 8.498, 21.768], [10.185, 10.253, 23.584], [10.433, 1.388, 18.849], [7.744, 10.252, 23.534], [7.786, 8.502, 21.577], [5.26, 1.499, 21.766], [5.322, 5.96, 17.233], [2.494, 10.249, 23.531], [6.316, 3.215, 19.948], [2.592, 2.286, 15.766], [2.538, 1.504, 21.576], [6.7, 8.561, 17.584], [2.536, 8.503, 21.572], [0.084, 2.35, 16.777], [4.936, 10.248, 23.581], [4.934, 6.746, 23.583], [3.998, 4.338, 18.833], [2.161, 8.592, 19.352], [1.124, 10.254, 22.058], [6.644, 1.666, 18.7], [7.787, 5.0, 21.579], [10.185, 6.75, 23.585], [6.449, 2.684, 12.626], [7.742, 6.755, 23.534], [6.071, 6.795, 19.911], [6.378, 3.248, 22.059], [6.076, 4.996, 18.961], [1.128, 3.255, 22.06], [3.781, 7.727, 18.413], [3.812, 9.824, 19.631], [7.789, 1.504, 21.578], [6.427, 10.386, 19.747], [7.746, 3.252, 23.536], [0.096, 6.76, 16.842], [3.787, 8.497, 23.157], [9.037, 8.501, 23.162], [6.972, 1.17, 14.44], [6.374, 6.748, 22.06], [9.04, 5.0, 23.163], [2.493, 6.753, 23.527], [3.792, 1.498, 23.16], [8.896, 7.764, 16.245], [7.008, 6.669, 16.464], [6.375, 10.249, 22.059], [0.008, 8.503, 21.772], [1.474, 5.288, 17.602], [7.055, 0.74, 16.525], [8.139, 2.733, 14.88], [1.289, 8.183, 17.579], [9.041, 1.503, 23.163], [8.263, 9.682, 16.788], [0.01, 1.507, 21.772], [2.538, 4.998, 21.574], [1.122, 6.752, 22.056], [6.514, 3.407, 17.425], [1.737, 0.86, 17.808], [0.008, 5.002, 21.77], [3.555, 0.499, 14.438], [1.337, 4.31, 15.445], [6.31, 7.683, 14.782], [3.204, 1.342, 19.478], [8.684, 2.413, 18.481], [8.844, 10.317, 14.822], [3.835, 8.708, 14.882], [1.479, 6.736, 19.95], [3.271, 6.98, 16.359], [5.154, 1.907, 14.896], [8.843, 8.019, 13.875], [4.559, 3.398, 16.475], [9.457, 10.328, 18.142], [2.27, 7.978, 12.072], [7.511, 4.44, 13.417], [0.931, 10.14, 9.514], [3.376, 4.959, 15.519], [4.824, 7.778, 12.516]]}, "structure_after_r2SCAN": {"cell_angstrom": [10.5, 10.5, 29.0], "elements": "O O O O O Si Si Si Si O Si Si O O O O O O O O Si Si O O Si Si O O O O Si O O Si Si O O Si O O Si Si Si Si O Si O O O O O O Si Si O O O Si O O O O O Si O O O O O Si O O Hf O Hf Hf Hf Hf O O O O O O O O O O O Hf O O O O O O O O O O O O O O Hf Hf Hf O O O O O Hf Hf Hf O O O O O Hf Hf Hf Hf Hf Hf O Hf O Hf Hf O O O O O Hf Hf O O Hf O O O Dy Dy O Dy O O O O Dy O Na Dy O O Dy Na O O", "tags": "011010011110010011100101011000111100001111111011100001110000000000111001221111211121211221222121121212211212212121211212122122221122111121222112111111111111111111", "positions_angstrom": [[1.5, 6.109, 8.746], [10.283, 1.745, 11.431], [-0.109, 9.26, 12.526], [9.453, 1.032, 5.419], [10.484, 6.544, 12.029], [4.208, 8.184, 6.424], [9.647, 2.476, 6.214], [9.068, 5.763, 11.416], [0.576, 7.987, 11.773], [3.779, 9.459, 10.641], [7.305, 3.851, 9.646], [3.072, 6.487, 8.613], [7.533, 4.379, 8.116], [9.547, 4.262, 12.121], [8.498, 3.562, 5.801], [2.8, 2.696, 7.738], [2.152, 1.47, 9.997], [1.616, 3.422, 11.796], [5.341, 10.175, 13.638], [9.347, 2.106, 7.777], [7.524, 4.675, 6.529], [0.118, 3.097, 12.29], [7.769, 8.031, 7.858], [0.78, 6.713, 14.994], [6.704, 9.218, 7.888], [0.121, 6.861, 9.104], [8.094, 6.408, 12.536], [3.265, 4.152, 5.654], [8.193, 6.123, 6.145], [9.105, 8.671, 5.618], [2.485, 2.048, 11.533], [3.976, 2.573, 11.472], [9.158, 0.211, 9.882], [5.529, 2.355, 11.202], [9.963, 10.041, 5.931], [0.976, 9.902, 5.411], [5.645, 8.907, 6.703], [2.952, 1.328, 8.603], [5.847, 0.757, 10.945], [2.233, 0.934, 12.646], [4.986, 8.596, 13.894], [3.595, 7.961, 11.305], [8.754, 1.335, 11.008], [0.984, 1.553, 16.238], [8.164, 2.495, 10.065], [2.338, 2.895, 6.182], [8.215, 0.847, 12.431], [3.626, 6.831, 10.124], [7.603, 4.927, 10.772], [3.351, 7.867, 7.777], [0.69, 3.065, 6.05], [9.98, 10.101, 7.553], [4.397, 5.188, 6.292], [5.026, 10.25, 9.996], [5.965, 9.136, 9.32], [6.65, 5.056, 15.164], [5.934, 4.643, 6.089], [2.359, 10.478, 6.026], [3.961, 5.355, 7.861], [3.424, 9.337, 5.604], [2.252, 0.192, 7.658], [2.692, 1.472, 5.432], [4.458, 0.77, 8.867], [8.807, 7.499, 6.751], [10.143, 7.243, 7.614], [4.354, 6.725, 5.677], [0.028, 2.55, 13.792], [9.551, 5.924, 9.818], [5.805, 3.27, 9.874], [9.003, 0.622, 8.334], [7.481, 0.161, 7.905], [0.413, 8.142, 10.088], [3.142, 4.992, 22.799], [4.292, 3.241, 23.224], [4.896, 8.609, 18.976], [1.692, 4.906, 19.078], [10.031, 0.424, 13.634], [8.076, 3.702, 16.621], [9.542, 3.251, 23.228], [0.461, 10.297, 19.62], [0.886, 0.33, 15.14], [0.718, 3.151, 19.438], [1.85, 3.249, 23.174], [7.45, 5.478, 17.77], [4.612, 4.992, 21.41], [4.342, 1.644, 17.6], [9.381, 5.002, 15.796], [4.611, 8.494, 21.407], [9.538, 10.25, 23.223], [9.989, 1.416, 18.703], [7.096, 10.248, 23.173], [7.138, 8.498, 21.216], [4.613, 1.496, 21.405], [4.862, 5.9, 16.989], [1.847, 10.246, 23.17], [5.673, 3.124, 19.624], [2.203, 2.447, 15.642], [1.891, 1.501, 21.215], [6.167, 8.54, 17.366], [1.889, 8.5, 21.211], [-0.355, 2.392, 16.598], [4.289, 10.245, 23.22], [4.287, 6.743, 23.222], [3.484, 4.269, 18.55], [1.611, 8.623, 19.036], [0.477, 10.251, 21.697], [6.207, 1.634, 18.361], [7.14, 4.997, 21.218], [9.538, 6.747, 23.224], [6.359, 2.74, 12.506], [7.095, 6.751, 23.173], [5.532, 6.776, 19.593], [5.73, 3.245, 21.698], [5.6, 4.953, 18.739], [0.48, 3.251, 21.699], [3.253, 7.64, 18.221], [3.238, 9.87, 19.268], [7.142, 1.5, 21.217], [5.811, 10.411, 19.439], [7.099, 3.248, 23.175], [-0.303, 6.79, 16.561], [3.14, 8.494, 22.796], [8.39, 8.498, 22.801], [6.629, 1.273, 14.302], [5.726, 6.744, 21.699], [8.393, 4.997, 22.802], [1.846, 6.75, 23.166], [3.145, 1.494, 22.799], [8.464, 7.752, 16.13], [6.588, 6.652, 16.311], [5.728, 10.246, 21.698], [-0.639, 8.5, 21.411], [1.111, 5.325, 17.214], [6.632, 0.755, 16.316], [7.854, 2.767, 14.777], [0.886, 8.262, 17.194], [8.394, 1.5, 22.802], [7.777, 9.638, 16.622], [-0.637, 1.503, 21.411], [1.891, 4.994, 21.213], [0.475, 6.748, 21.695], [6.129, 3.426, 17.181], [1.36, 1.008, 17.698], [-0.639, 4.999, 21.409], [3.3, 0.542, 14.521], [0.957, 4.409, 15.115], [6.184, 7.856, 14.635], [2.946, 1.474, 19.215], [8.241, 2.467, 18.319], [8.523, 10.293, 14.73], [3.619, 8.72, 14.796], [0.839, 6.737, 19.554], [2.814, 7.012, 16.113], [4.834, 2.062, 14.66], [8.357, 8.13, 13.749], [4.193, 3.59, 16.179], [8.878, 10.415, 17.944], [2.162, 8.024, 12.029], [7.403, 4.491, 13.331], [0.918, 10.158, 9.691], [2.98, 5.08, 15.121], [4.708, 7.808, 12.457]]}, "notes_on_the_results": {"known_limit": "Where our DFT code holds a lanthanide's 4f shell in the core, it uses pslibrary's PAW files with an added f projector. That projector was set by agreement with VASP, so a repeat in VASP isn't wholly independent. "}, "run_times": ["melt and quench of 2 cells with the learned potential PET-MAD, 64 runs (162 atoms): 2,286 to 7,151 s each on 4 vCPUs (AMD EPYC, Intel Xeon).", "r²SCAN relaxation in our DFT code, 127 runs (162 atoms): 120 to 1,140 s each on 16 vCPUs (AMD EPYC, Intel Xeon).", "HSE06 single point in our DFT code, 4 runs (162 atoms): 818 to 1,476 s each on 16 vCPUs (Intel Xeon)."]}